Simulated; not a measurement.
{"formula": "BeMnGa4Se8", "space_group": "P-4", "property": "Bader charges", "method": {"name": "r²SCAN, with Bader's analysis of the density", "program": "our DFT code", "known_error": "In our tests on over 100 crystals, our DFT code's and VASP's mean charges of an element differed by 0.01 e in the median, and by about 0.3 e at most, in perchlorates, where our DFT code's match a calculation with all the electrons."}, "notes": ["Sites are numbered by element in the order of the structure's list, and are given only where an element's atoms differ by 0.05 e or more.", "A Bader charge is not an oxidation state: in a salt it's usually smaller, and in an alloy it also counts how the atoms share the space.", "Our own script averages the atoms' charges, and gives any maximum of the density on a bond between two like atoms of a non-metal or metalloid to those atoms.", "The remaining notes are on the crystal's structure and ground state.", "r²SCAN can choose the wrong magnetic order, or give one to a crystal that really has none."], "caution": "The crystal's structure or ground state is in some doubt; see the notes after the results.", "structure": {"cell": {"a": 5.509, "c": 10.943}, "sites": [["Be", "1a", 0, 0, 0], ["Mn", "1d", 0.5, 0.5, 0.5], ["Ga", "1b", 0, 0, 0.5], ["Ga", "1c", 0.5, 0.5, 0], ["Ga", "2g", 0, 0.5, 0.2436], ["Se", "4h", 0.2298, 0.2494, 0.8776], ["Se", "4h", 0.2314, 0.7449, 0.6374]], "relaxed_in": "r²SCAN", "starting_structure": "a calculated one, made by putting other elements into a structure from the Materials Project or the Crystallography Open Database and relaxing it with the learned potential PET-OMat"}, "values": {"mean_charges_e": {"Be": 1.63, "Mn": 1.11, "Ga": 1.08, "Se": -0.88}, "charges_of_unlike_sites_e": {"Se1": -0.94, "Se2": -0.82}, "mean_basin_volumes_Å3": {"Be": 2.6, "Mn": 14.9, "Ga": 14.6, "Se": 32.0}}, "ground_state": {"method": "r²SCAN", "program": "our DFT code", "energy_above_hull_meV_per_atom": 11, "magnetic_order": "antiferromagnetic"}, "notes_on_the_results": {"notes": ["The remaining notes are on the crystal's structure and ground state.", "Without a U, the gap in r²SCAN of a compound with moments on an open d shell can be several times too narrow."]}, "run_times": {"this_property": ["Our DFT code, r²SCAN single point with Bader charges (28 atoms, 64 k-points, spin-polarised): 3.9 min on 16 vCPUs (Intel Xeon)."]}}